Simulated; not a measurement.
{"formula": "MnInCrS4", "space_group": "Imma", "property": "band gap and magnetic moments under pressure", "method": {"name": "r²SCAN, from cells of slightly less and more volume with the shape and atoms relaxed, at 0 K", "program": "dft", "known_error": "In our tests of r²SCAN on nine mostly stiff crystals without moments, the gap's dE/d ln V was on average 1.0 eV from the measured one and its dE/dP 7 meV per GPa, though a soft crystal's error per GPa can be many times that, and those tests say nothing of a magnet's slopes."}, "notes": ["The remaining notes are on the crystal's structure and ground state.", "r²SCAN can choose the wrong magnetic order, or give one to a crystal that really has none."], "caution": "The crystal's structure or ground state is in some doubt; see the notes after the results.", "structure": {"cell": {"a": 7.292, "b": 7.422, "c": 10.474}, "sites": [["Mn", "4e", 0, 0.25, 0.6264], ["In", "4a", 0, 0, 0], ["Cr", "4c", 0.25, 0.25, 0.25], ["S", "8h", 0, 0.0265, 0.2493], ["S", "8i", 0.2462, 0.25, 0.0189]], "relaxed_in": "r²SCAN", "starting_structure": "a calculated one from the Materials Project"}, "values": {"gap_slope_with_pressure_meV_per_GPa": -19.5, "gap_slope_with_log_volume_eV": 1.54, "least_direct_gap_slope_with_log_volume_eV": 1.54, "log_moment_slope_with_log_volume": 0.28, "hydrostatic_bulk_modulus_GPa": 79.3}, "ground_state": {"method": "r²SCAN", "program": "dft", "energy_above_hull_meV_per_atom": 23, "band_gap_eV": 1.44, "magnetic_order": "antiferromagnetic"}, "notes_on_the_results": {"notes": ["With 2% less and more volume (steps of 0.02 in ln V), and the shape and atoms relaxed, in the same magnetic order, the pressure changes by +1.65 and −1.52 GPa, which is a bulk modulus of 79.3 GPa. Each 1% of volume changes a by 0.37%, b by 0.31% and c by 0.32%.", "The r²SCAN gap changes by −34 meV when squeezed and by +27 meV when stretched, so dE/d ln V is 1.54 eV and dE/dP is −19.5 meV per GPa.", "The gap stays direct, so the least direct gap has nearly the same slope.", "The integral of the spin density's size, which is 1.17 μB per atom, changes by −0.56% when squeezed and by +0.55% when stretched, so d ln m/d ln V is 0.28.", "The remaining notes are on the crystal's structure and ground state.", "Without a U, the gap in r²SCAN of a compound with moments on an open d shell can be several times too narrow."]}, "run_times": {"this_property": ["r²SCAN relaxation in a fixed cell, 8 runs (28 atoms, 72 k-points, spin-polarised): from 25 s (1 step) to 43 s (4 steps) on 16 vCPUs (AMD EPYC), summing to 4.7 min.", "r²SCAN single point with band energies, 3 runs (28 atoms, 72 k-points, bands at 33 k-points, spin-polarised): 29 to 36 s each on 16 vCPUs (AMD EPYC), summing to 99 s.", "Together these used 1.7 vCPU-hours."]}}